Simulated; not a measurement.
{"material": "ZrSi₂ on AlGaN₂(000-1)", "family": "contacts to nitride semiconductors", "design": {"semiconductor": "AlGaN2", "face": "(000-1)", "contact": "ZrSi2"}, "name": "ZrSi₂ on AlGaN₂(000-1)", "semiconductor": "AlGaN2", "semiconductor_face": "(000-1)", "contact": "ZrSi2", "contact_structure": "C49", "contact_space_group": "Cmcm", "spin": "none, so any magnetic order is left out", "terminating_element": null, "segregated_element": null, "method": "Periodic cells of alternating semiconductor and contact, each with two interfaces and its own orientation of the contact, which takes the strain. The learned potential PET-MAD chose each cell's endings and arrangement. Our DFT code then relaxed all but the semiconductor's middle in r²SCAN (PAW, 480 eV). A barrier joins r²SCAN's Fermi level to the bulk's HSE06 band edges through the electrostatic potential in that middle, with spin–orbit coupling in the valence edge. It is the named face's, and the interface energy is the mean of that face's and the opposite one's. The interface energy is against the bulk semiconductor and the strained contact, whose strain energy is the learned potential's, at the chemical potentials given, which are in the middle of any range that is left free, and against the pure element for any added atoms. That with no reservoir has each cell at the potentials that favour it least, of those that the two crystals allow with the difference between the two mixed elements held as given. A relaxation has settled once its forces are under 0.12 eV/Å and the next step promises under 0.03 eV, or once they are under 0.35 eV/Å and two steps have gained under 0.03 eV.", "check_against_measurements": {"summary": "This method failed its comparison with measurements on such contacts. Against published electron barriers of 13 contacts on GaN and AlN, it was 1.16 eV off (root mean square), though studies of n-type and p-type layers differ by more than that among themselves. Within one study, the difference between two contacts was 1.00 eV off, which is worse than the 0.42 eV of predicting none. AlGaN₂, BN, most compounds and interface energies are unchecked. That comparison came before the search was made to favour stoichiometric faces, and a rerun of most of its cases was still worse than predicting none. The calculated gaps of GaN and AlN are 3.15 and 5.61 eV, against a measured 3.43 (Liu et al., MRS Proceedings) and 6.02 (Physical Review B 82, 075208, 2010). So these values are this method's, and aren't known to be a real contact's.", "properties": {}}, "notes": ["with one cell, the barrier is that of the arrangement found, and another search could give a different one", "across this face the ordered alloy is a stack of pure planes, and each face is tried with only three of its four endings, so which parent compound's layer the contact meets, and a surplus of up to a plane, needn't be a preference", "on this polar face the barrier is rough, as the potential's slope in the semiconductor's middle is followed in a straight line to the face", "every interface is clean and at 0 K; the search lets the outer 3 to 4 Å of each crystal mix, which for a reactive metal can take up most or all of the contact, as that may be only 11 Å thick", "the search is short and can miss the lowest arrangement, and the barriers have no image lowering or band bending", "the k-mesh is shifted to leave out the zone's centre, so states at a band's very edge aren't sampled; a negative barrier means that the Fermi level lies in the band, and its size is rough", "VASP supplied the band edges' small steps from the k-mesh to the true extrema, and the spin–orbit shift", "the two mixed elements' chemical potentials differ as the energies of formation of AlN and GaN do, or as nearly as the contact allows", "in choosing the cells, any more or less N than a stoichiometric face has was priced at whichever end of the semiconductor's range of chemical potentials favours it least", "AlGaN₂ is an ordered crystal, which stands for the alloy with equal parts", "the search could add or remove outer atoms, so the element that meets the contact needn't be the one that usually ends this face"], "caution": "Some of these results are doubtful; see the notes after them.", "electron_barrier_eV": 1.6, "hole_barrier_eV": 2.58, "hse06_band_gap_eV": 4.18, "interface_energy_J_per_m2": 0.5, "interface_energy_with_no_reservoir_J_per_m2": 1.48, "values_are": "means over the cells", "cells_without_a_result": 0, "barrier_standard_error_eV": 0.27, "barrier_standard_error_is": "from the 0.27 eV by which such a contact's cells usually scatter", "chemical_potentials_against_the_elements_eV": {"Al": -2.6, "Ga": -0.65, "N": -0.65, "Zr": -0.99, "Si": -0.5}, "cells": [{"contact_face": "(010)", "contact_strains_percent": [4.8, 0.8], "area_angstrom2": 42.8, "formula": "Al20Ga20N45Si26Zr15", "electron_barrier_eV": 1.6, "hole_barrier_eV": 2.58, "interface_energy_J_per_m2": 0.5, "rough_electron_barrier_at_the_opposite_face_eV": 1.13, "k_mesh": [6, 4, 1], "largest_force_eV_per_angstrom": 0.046, "relaxation_settled": true, "thickest_mixed_layer_angstrom": 0.0, "contact_atoms": 41, "contact_atoms_over_3.6_angstrom_from_the_semiconductors": 27, "structure_from_the_learned_potential": {"lattice_angstrom": [[4.718, 2.724, 0.0], [-6.291, 5.448, 0.0], [-0.196, 2.451, 38.038]], "species": ["Si", "Si", "Si", "Si", "Si", "Si", "Zr", "Zr", "Zr", "Si", "Si", "N", "N", "N", "N", "N", "Ga", "Ga", "Ga", "Ga", "Ga", "N", "N", "N", "N", "N", "Al", "Al", "Al", "Al", "Al", "N", "N", "N", "N", "N", "Ga", "Ga", "Ga", "Ga", "Ga", "N", "N", "N", "N", "N", "Al", "Al", "Al", "Al", "Al", "N", "N", "N", "N", "N", "Ga", "Ga", "Ga", "Ga", "Ga", "N", "N", "N", "N", "N", "Al", "Al", "Al", "Al", "Al", "N", "N", "N", "N", "N", "Ga", "Ga", "Ga", "Ga", "Ga", "N", "N", "N", "N", "N", "Al", "Al", "Al", "Al", "Al", "N", "N", "N", "N", "N", "Zr", "Zr", "Zr", "Si", "Si", "Si", "Si", "Si", "Si", "Zr", "Zr", "Zr", "Si", "Si", "Si", "Si", "Si", "Si", "Zr", "Zr", "Zr", "Si", "Si", "Si", "Si", "Si", "Si", "Zr", "Zr", "Zr"], "cartesian_positions_angstrom": [[0.638, 4.033, -13.701], [-3.108, 4.647, -13.713], [-0.087, 1.57, -13.141], [-2.546, 7.207, -13.055], [-2.204, 2.568, -12.634], [-0.318, 6.406, -12.521], [1.653, 2.77, -11.408], [-3.044, 5.343, -11.006], [0.037, 0.041, -10.706], [-1.663, 2.749, -10.395], [-0.02, 5.408, -10.403], [-0.194, 3.683, -9.985], [1.757, 0.986, -10.003], [3.115, 3.832, -9.892], [-3.211, 3.408, -9.784], [-1.417, 6.24, -9.779], [1.612, 0.93, -8.001], [3.129, 3.645, -7.927], [-0.0, 3.621, -7.926], [-1.566, 6.334, -7.852], [-3.162, 3.622, -7.826], [0.019, 0.02, -7.35], [1.573, 2.72, -7.317], [-3.162, 5.452, -7.275], [-1.564, 2.724, -7.264], [-0.003, 5.416, -7.235], [-3.154, 5.454, -5.363], [-1.564, 2.72, -5.359], [0.0, 5.436, -5.342], [0.008, 0.01, -5.401], [1.574, 2.72, -5.385], [-4.724, 6.359, -4.826], [-3.142, 3.633, -4.82], [-1.576, 6.364, -4.833], [3.148, 3.623, -4.835], [0.007, 3.622, -4.812], [-4.718, 6.356, -2.846], [-3.145, 3.632, -2.846], [-1.573, 6.356, -2.846], [3.145, 3.632, -2.846], [0.0, 3.632, -2.846], [-3.145, 5.448, -2.178], [-1.573, 2.724, -2.178], [0.0, 5.448, -2.178], [0.0, 0.0, -2.178], [1.573, 2.724, -2.178], [-3.145, 5.448, -0.286], [-1.573, 2.724, -0.286], [0.0, 5.448, -0.286], [0.0, 0.0, -0.286], [1.573, 2.724, -0.286], [-4.718, 6.356, 0.286], [-3.145, 3.632, 0.286], [-1.573, 6.356, 0.286], [3.145, 3.632, 0.286], [0.0, 3.632, 0.286], [-4.718, 6.356, 2.252], [-3.145, 3.632, 2.252], [-1.573, 6.356, 2.252], [3.145, 3.632, 2.252], [0.0, 3.632, 2.252], [-3.145, 5.448, 2.919], [-1.573, 2.724, 2.919], [0.0, 5.448, 2.919], [0.0, 0.0, 2.919], [1.573, 2.724, 2.919], [-3.144, 5.451, 4.806], [-1.574, 2.721, 4.805], [-0.002, 5.448, 4.806], [0.006, 0.002, 4.804], [1.576, 2.722, 4.806], [-4.715, 6.357, 5.404], [-3.149, 3.633, 5.385], [-1.574, 6.362, 5.394], [3.15, 3.627, 5.394], [-0.001, 3.627, 5.385], [-0.01, 3.617, 7.33], [-3.161, 3.634, 7.33], [3.161, 3.617, 7.344], [-4.703, 6.363, 7.362], [-1.577, 6.38, 7.345], [1.573, 2.742, 8.03], [-3.126, 5.442, 8.034], [0.025, 0.017, 8.066], [-1.598, 2.711, 7.995], [-0.022, 5.435, 7.992], [1.574, 2.769, 9.907], [-3.095, 5.432, 9.914], [-1.68, 2.672, 9.847], [-0.088, 5.385, 9.844], [0.106, 0.067, 9.97], [1.727, 0.994, 10.546], [-0.104, 3.567, 10.483], [-3.254, 3.583, 10.494], [3.194, 3.621, 10.589], [-1.542, 6.416, 10.593], [3.073, 1.82, 12.33], [-4.28, 3.682, 12.465], [-0.55, 2.766, 12.483], [0.694, 0.478, 13.297], [1.728, 4.113, 13.266], [-1.936, 4.989, 13.283], [-1.175, 0.893, 14.75], [-3.779, 5.45, 14.772], [-0.089, 4.558, 14.788], [1.203, 2.271, 15.546], [-1.441, 6.808, 15.548], [-2.451, 3.19, 15.557], [3.036, 1.824, 17.664], [-4.302, 3.637, 17.66], [-0.627, 2.73, 17.668], [1.726, 4.089, 17.677], [0.679, 0.462, 17.675], [-1.937, 4.998, 17.684], [-1.163, 0.912, 19.79], [-3.78, 5.455, 19.786], [-0.096, 4.541, 19.794], [1.158, 2.28, 20.598], [-1.413, 6.818, 20.517], [-2.424, 3.171, 20.584], [3.033, 1.849, 21.964], [-4.282, 3.628, 21.962], [-0.625, 2.726, 22.25], [0.711, 0.405, 22.838], [-1.953, 5.038, 22.769], [1.717, 4.128, 22.883]]}, "structure_relaxed_in_r2scan": {"lattice_angstrom": [[4.718, 2.724, 0.0], [-6.291, 5.448, 0.0], [-0.168, 2.393, 38.095]], "species": ["Si", "Si", "Si", "Si", "Si", "Si", "Zr", "Zr", "Zr", "Si", "Si", "N", "N", "N", "N", "N", "Ga", "Ga", "Ga", "Ga", "Ga", "N", "N", "N", "N", "N", "Al", "Al", "Al", "Al", "Al", "N", "N", "N", "N", "N", "Ga", "Ga", "Ga", "Ga", "Ga", "N", "N", "N", "N", "N", "Al", "Al", "Al", "Al", "Al", "N", "N", "N", "N", "N", "Ga", "Ga", "Ga", "Ga", "Ga", "N", "N", "N", "N", "N", "Al", "Al", "Al", "Al", "Al", "N", "N", "N", "N", "N", "Ga", "Ga", "Ga", "Ga", "Ga", "N", "N", "N", "N", "N", "Al", "Al", "Al", "Al", "Al", "N", "N", "N", "N", "N", "Zr", "Zr", "Zr", "Si", "Si", "Si", "Si", "Si", "Si", "Zr", "Zr", "Zr", "Si", "Si", "Si", "Si", "Si", "Si", "Zr", "Zr", "Zr", "Si", "Si", "Si", "Si", "Si", "Si", "Zr", "Zr", "Zr"], "cartesian_positions_angstrom": [[0.649, 4.11, -13.7], [-3.205, 4.764, -13.758], [-0.185, 1.639, -13.104], [-2.567, 7.189, -13.115], [-2.278, 2.727, -12.626], [-0.322, 6.385, -12.529], [1.717, 2.802, -11.476], [-3.022, 5.331, -11.109], [0.055, 0.056, -10.738], [-1.667, 2.763, -10.422], [-0.034, 5.421, -10.402], [-0.2, 3.699, -9.951], [1.771, 0.987, -10.03], [3.136, 3.838, -9.904], [-3.221, 3.399, -9.772], [-1.431, 6.252, -9.777], [1.614, 0.927, -8.052], [3.133, 3.649, -7.956], [-0.002, 3.624, -7.949], [-1.572, 6.334, -7.872], [-3.167, 3.622, -7.846], [0.018, 0.022, -7.332], [1.574, 2.719, -7.317], [-3.167, 5.451, -7.266], [-1.564, 2.727, -7.256], [-0.006, 5.416, -7.221], [-3.157, 5.454, -5.374], [-1.566, 2.72, -5.369], [-0.002, 5.436, -5.349], [0.008, 0.01, -5.411], [1.574, 2.72, -5.402], [-4.723, 6.361, -4.811], [-3.143, 3.634, -4.803], [-1.577, 6.364, -4.814], [3.147, 3.624, -4.82], [0.006, 3.621, -4.798], [-4.718, 6.356, -2.846], [-3.145, 3.632, -2.846], [-1.573, 6.356, -2.846], [3.145, 3.632, -2.846], [0.0, 3.632, -2.846], [-3.145, 5.448, -2.178], [-1.573, 2.724, -2.178], [0.0, 5.448, -2.178], [0.0, 0.0, -2.178], [1.573, 2.724, -2.178], [-3.145, 5.448, -0.286], [-1.573, 2.724, -0.286], [0.0, 5.448, -0.286], [0.0, 0.0, -0.286], [1.573, 2.724, -0.286], [-4.718, 6.356, 0.286], [-3.145, 3.632, 0.286], [-1.573, 6.356, 0.286], [3.145, 3.632, 0.286], [0.0, 3.632, 0.286], [-4.718, 6.356, 2.252], [-3.145, 3.632, 2.252], [-1.573, 6.356, 2.252], [3.145, 3.632, 2.252], [0.0, 3.632, 2.252], [-3.145, 5.448, 2.919], [-1.573, 2.724, 2.919], [0.0, 5.448, 2.919], [0.0, 0.0, 2.919], [1.573, 2.724, 2.919], [-3.145, 5.447, 4.815], [-1.576, 2.718, 4.813], [-0.004, 5.445, 4.814], [0.004, 0.001, 4.814], [1.574, 2.72, 4.815], [-4.713, 6.355, 5.394], [-3.149, 3.628, 5.381], [-1.574, 6.359, 5.385], [3.148, 3.625, 5.387], [-0.004, 3.625, 5.381], [-0.014, 3.612, 7.341], [-3.161, 3.625, 7.342], [3.158, 3.615, 7.353], [-4.699, 6.36, 7.366], [-1.574, 6.371, 7.35], [1.57, 2.738, 8.012], [-3.125, 5.435, 8.011], [0.026, 0.012, 8.033], [-1.598, 2.706, 7.993], [-0.021, 5.427, 7.983], [1.572, 2.755, 9.912], [-3.096, 5.433, 9.914], [-1.673, 2.666, 9.872], [-0.083, 5.391, 9.859], [0.105, 0.055, 9.952], [1.716, 0.975, 10.506], [-0.097, 3.569, 10.47], [-3.248, 3.586, 10.471], [3.197, 3.598, 10.543], [-1.546, 6.416, 10.545], [3.108, 1.858, 12.331], [-4.238, 3.72, 12.488], [-0.48, 2.805, 12.519], [0.722, 0.508, 13.312], [1.78, 4.143, 13.261], [-1.908, 5.021, 13.275], [-1.162, 0.925, 14.761], [-3.766, 5.471, 14.776], [-0.068, 4.581, 14.773], [1.205, 2.308, 15.551], [-1.426, 6.838, 15.549], [-2.455, 3.214, 15.553], [3.045, 1.843, 17.659], [-4.286, 3.661, 17.661], [-0.616, 2.758, 17.669], [1.723, 4.112, 17.685], [0.677, 0.479, 17.679], [-1.945, 5.017, 17.684], [-1.162, 0.941, 19.784], [-3.782, 5.486, 19.777], [-0.103, 4.584, 19.79], [1.165, 2.312, 20.615], [-1.415, 6.847, 20.57], [-2.443, 3.198, 20.624], [3.026, 1.882, 22.0], [-4.294, 3.663, 22.032], [-0.641, 2.758, 22.262], [0.694, 0.469, 22.84], [-1.968, 5.064, 22.802], [1.692, 4.15, 22.878]]}}], "notes_on_the_results": {"notes": ["in cell 1 the two interfaces together hold much more N than the semiconductor's formula gives, as the search could add and remove atoms; a real contact with less N to draw on could have another barrier", "the search could add or remove atoms at the chemical potentials given, as if from a reservoir, and the interface energy includes what that gained; had the two crystals been their only source, with pure elements left over or the alloy's proportions shifted, the same cells would give 1.48 J/m², or less if those elements reacted in turn"]}, "run_times": ["structure search with the learned potential PET-MAD (126 atoms): 808 s on 16 vCPUs (AMD EPYC).", "r²SCAN relaxation in our DFT code (126 atoms): 199 s on 16 vCPUs (AMD EPYC).", "r²SCAN single point in our DFT code (126 atoms): 328 s on 16 vCPUs (AMD EPYC)."]}